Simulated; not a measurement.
{"formula": "FeP4", "space_group": "P2_1/c", "property": "the band gap in LAK, TASK, mTASK or HLE17, semilocal stand-ins for a hybrid", "method": {"name": "a meta-GGA made for gaps, starting from the crystal as relaxed in r²SCAN", "program": "VASP 6.6.1", "settings": {"functional": "TASK"}, "run_in": "TASK", "in_general": "Each meta-GGA is self-consistent on the ground state's structure and magnetic order, without spin–orbit coupling. Against measured gaps, our mean signed errors for s–p semiconductors and for insulators over 4.5 eV were: TASK +0.1 and −0.5 eV, mTASK +0.4 and +0.5, LAK −0.2 and −2.4, HLE17 −0.3 and −1.7, and r²SCAN −0.6 and −2.5. All were low for oxides with empty d shells, and TASK averaged −0.7 in oxides and fluorides. VASP gives the levels, and our own scripts find the band edges. Any check in GPAW calls Libxc through a wrapper of our own for LAK and HLE17, and makes some of its PAW files afresh."}, "structure": {"cell": {"a": 4.615, "b": 13.641, "c": 6.997, "beta": 101.57}, "sites": [["Fe", "2a", 0, 0, 0], ["Fe", "4e", 0.1426, 0.1695, 0.3812], ["P", "4e", 0.0725, 0.7249, 0.8644], ["P", "4e", 0.1961, 0.5535, 0.2506], ["P", "4e", 0.2636, 0.6129, 0.6953], ["P", "4e", 0.3455, 0.1072, 0.1465], ["P", "4e", 0.3686, 0.056, 0.5706], ["P", "4e", 0.4927, 0.2195, 0.9686]], "relaxed_in": "r²SCAN", "starting_structure": "a calculated one from the Materials Project"}, "values": {"band_gap_in_TASK_in_eV": 1.32, "excess_of_the_least_direct_gap_over_the_band_gap_in_TASK_in_eV": 0.04}, "notes_on_the_results": {"notes": ["Band gap in TASK, by VASP, on the structure that r²SCAN gave: 1.32 eV, indirect, from a point near k = (0.18, 0, −0.42) to a point near k = (0.22, 0, −0.28). At their nearest, the two edges' k-points lie 0.15 Å⁻¹ apart. The least direct gap is 1.36 eV, at a point near k = (0.24, 0, −0.36). Here k is in the reciprocal axes of the conventional cell.", "Band gap in r²SCAN itself, by our DFT code in the ground state: 1.23 eV, indirect, from a point near k = (0.18, 0, −0.43) to a point near k = (0.22, 0, −0.28)."]}, "run_times": {"this_calculation": ["VASP, TASK ground state and band-edge search (30 atoms, 20 k-points): 71 min on 16 vCPUs (AMD EPYC)."]}}